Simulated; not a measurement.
{"material": "bilayer Li₃TeO₃(OH)", "family": "bilayers of layered halides, oxides and other crystals", "design": {"layer": "Li3TeO3(OH)"}, "joint": "bilayer Li₃TeO₃(OH)", "method": "Two layers in vacuum, at 0 K, with their atoms and lattice relaxed in r²SCAN+rVV10 (PAW, 500 eV, and 700 eV for the lattice). They are also pressed up to 1.2 Å closer and relaxed again, and the lower minimum is kept. Stiffnesses are those between the layers' centres of mass, with each plane of atoms free to move as a whole, and that for shear is the mean of two directions. The parted layers keep the joint's lattice. Where a crystal has two unlike gaps that alternate, only one is calculated. Band gaps are found on a k-mesh, where any spin–orbit shift is r²SCAN's, and any shift to HSE06 is interpolated from a mesh that may be coarser. Energies and forces have no spin–orbit coupling or dipole correction. No other stacking, magnetic order or charge-density wave is sought.", "check_against_measurements": {"summary": "The gap was compared with those of 43 bulk crystals (Crystallography Open Database), 36 of them with halogens outermost. On the 40 that gave a value it was 0.02 Å too wide on average, and 0.11 Å off in a change between two of them, against 1.0 Å for predicting none. Only three had gaps under 2 Å, which came out about 0.16 Å too narrow, and without them the error is 0.09 Å against 0.46. All but one had at most 8 atoms in a layer's cell, as only half of the list does. The comparison leaves out hydroxides, which are unchecked, and five layers with pnictogens outermost that had been compared earlier, one of which was 1.1 Å wider than its bulk crystal. The stiffnesses were compared with 13 crystals' each, nearly all from a bulk crystal's elastic constants or vibrations, which needn't be a bilayer's. A change in the shear stiffness was off by a factor of 2.3, against 2.7 for predicting none, and one in the normal stiffness by a factor of 2.6, which is no better than predicting none. Without that same pnictogen the factors are 1.5 and 1.9. The work of separation is unchecked.", "properties": {"gap between the layers": {"bar": "met", "least_change_taken_as_resolved": "0.35 Å"}}, "failed": {"normal stiffness": "an error in a change of 0.96 in the logarithm, against a bar of 0.25 and 0.88 for predicting no change"}}, "start": "The layers began as they lie in a measured crystal, of space group 11 (the Crystallography Open Database's entry 1517993; Revue de Chimie Minerale 20, 129, 1983). Their gap began at 0.87 Å. Once relaxed, they were pressed 0.7 Å closer and relaxed again, which led to the same energy, within 0.002 J/m².", "spins": "The calculation has no spin polarisation.", "k_mesh": [10, 9], "values": {"normal_stiffness_GPa_per_nm": 63.0, "breathing_mode_per_cm": 41.2, "breathing_mode_share_of_rigid_motion": 1.0, "shear_stiffness_GPa_per_nm": 38.4, "shear_modes_per_cm": [27.4, 35.7], "gap_between_outermost_nuclei_angstrom": 0.529, "nearest_atoms": "H–O", "nearest_distance_angstrom": 2.36, "work_of_separation_J_per_m2": 0.307, "rigid_pull_angstrom_and_J_per_m2": [[-0.3595, 0.0688], [-0.1795, 0.0137], [0.0005, 0.0], [0.1805, 0.0092], [0.3605, 0.0305], [0.5405, 0.0572], [0.7205, 0.0855], [0.9005, 0.1131], [1.0805, 0.1389]], "one_layer_as_it_lies_in_the_joint": {"method": "HSE06 plus r²SCAN's spin–orbit shift", "band_gap_eV": 5.3}, "bilayer": {"method": "HSE06 plus r²SCAN's spin–orbit shift", "band_gap_eV": 5.11}}, "structure_before_relaxing": {"lattice_angstrom": [[5.433, 0.0, 0.0], [0.0, 6.309, 0.0], [0.0, 0.0, 25.92]], "symbols": ["Li", "O", "Li", "O", "Li", "Li", "Li", "O", "O", "Te", "O", "O", "Li", "H", "O", "O", "Te", "H", "Li", "O", "Li", "O", "Li", "Li", "Li", "O", "O", "Te", "O", "O", "Li", "H", "O", "O", "Te", "H"], "positions_angstrom": [[4.654, 4.732, 10.769], [3.691, 0.163, 10.919], [3.68, 0.107, 8.89], [0.901, 4.732, 11.647], [1.753, 3.262, 10.807], [1.753, 6.202, 10.807], [3.68, 3.047, 8.89], [4.703, 4.732, 8.753], [3.691, 2.991, 10.919], [4.51, 1.577, 11.8], [1.742, 6.146, 8.778], [4.532, 1.577, 8.05], [0.779, 1.577, 8.927], [1.093, 4.732, 12.524], [0.73, 1.577, 10.944], [1.742, 3.318, 8.778], [0.923, 4.732, 7.897], [4.34, 1.577, 7.172], [1.889, 4.732, 16.993], [0.926, 0.163, 17.142], [0.915, 0.107, 15.113], [3.569, 4.732, 17.87], [4.42, 3.262, 17.03], [4.42, 6.202, 17.03], [0.915, 3.047, 15.113], [1.937, 4.732, 14.976], [0.926, 2.991, 17.142], [1.744, 1.577, 18.023], [4.409, 6.146, 15.001], [1.766, 1.577, 14.273], [3.446, 1.577, 15.151], [3.76, 4.732, 18.748], [3.398, 1.577, 17.167], [4.409, 3.318, 15.001], [3.591, 4.732, 14.12], [1.575, 1.577, 13.396]], "layer": [0, 0, 0, 0, 0, 0, 0, 0, 0, 0, 0, 0, 0, 0, 0, 0, 0, 0, 1, 1, 1, 1, 1, 1, 1, 1, 1, 1, 1, 1, 1, 1, 1, 1, 1, 1]}, "structure": {"lattice_angstrom": [[5.3986, 0.0, 0.0], [0.0, 6.2754, 0.0], [0.0, 0.0, 25.92]], "symbols": ["Li", "O", "Li", "O", "Li", "Li", "Li", "O", "O", "Te", "O", "O", "Li", "H", "O", "O", "Te", "H", "Li", "O", "Li", "O", "Li", "Li", "Li", "O", "O", "Te", "O", "O", "Li", "H", "O", "O", "Te", "H"], "positions_angstrom": [[4.611, 4.707, 10.873], [3.67, 0.156, 11.0], [3.665, 0.096, 9.015], [0.892, 4.707, 11.739], [1.744, 3.237, 10.881], [1.744, 6.176, 10.881], [3.665, 3.041, 9.015], [4.673, 4.707, 8.868], [3.67, 2.982, 11.0], [4.493, 1.569, 11.899], [1.743, 6.118, 8.878], [4.518, 1.569, 8.197], [0.817, 1.569, 9.003], [0.999, 4.707, 12.695], [0.753, 1.569, 11.038], [1.743, 3.295, 8.878], [0.915, 4.707, 7.997], [4.407, 1.569, 7.245], [1.834, 4.707, 16.916], [0.907, 0.158, 17.041], [0.907, 0.1, 15.039], [3.531, 4.707, 17.722], [4.384, 3.234, 16.904], [4.384, 6.179, 16.904], [0.907, 3.038, 15.039], [1.897, 4.707, 14.881], [0.907, 2.98, 17.041], [1.735, 1.569, 17.922], [4.379, 6.12, 14.92], [1.759, 1.569, 14.18], [3.438, 1.569, 15.047], [3.642, 4.707, 18.674], [3.377, 1.569, 17.051], [4.379, 3.294, 14.92], [3.556, 4.707, 14.021], [1.652, 1.569, 13.224]], "layer": [0, 0, 0, 0, 0, 0, 0, 0, 0, 0, 0, 0, 0, 0, 0, 0, 0, 0, 1, 1, 1, 1, 1, 1, 1, 1, 1, 1, 1, 1, 1, 1, 1, 1, 1, 1]}, "run_times": ["r²SCAN+rVV10 relaxation of the lattice in the DFT code, 2 runs (36 atoms): 401 to 437 s each on 16 vCPUs (AMD EPYC).", "r²SCAN+rVV10 relaxation, 3 runs (18 to 36 atoms): 63 to 209 s each on 16 vCPUs (AMD EPYC).", "r²SCAN+rVV10 single points, 28 runs (36 atoms): 83 to 635 s each on 16 vCPUs (AMD EPYC, Intel Xeon).", "r²SCAN+rVV10 band edges, 4 runs (18 to 36 atoms): 15 to 36 s each on 16 vCPUs (AMD EPYC, Intel Xeon).", "r²SCAN spin–orbit band edges, 2 runs (18 to 36 atoms): 38 to 138 s each on 60 vCPUs (AMD EPYC).", "HSE06 band edges, 2 runs (18 to 36 atoms): 65 to 308 s each on 16 vCPUs (AMD EPYC, Intel Xeon)."]}